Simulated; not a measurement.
{"material": "amorphous Zr₃₅Te₆₅ oxide", "nominal_atomic_percent": {"O": 66.67, "Te": 21.67, "Zr": 11.67}, "how_its_cells_were_made": "The learned potential PET-MAD-S 1.6 cooled 6 melts of about 102 atoms (starting temperature 3300 to 4200 K) at 72 to 93 K/ps, with its pressure corrected to DFT's, to 45% of their starting temperature, and then to 300 K in a few ps. VASP, in r²SCAN+rVV10 without spin, then relaxed each glass's atoms and volume at 0 K. Springs kept the hot anions from pairing. So fast a quench leaves more disorder than a real glass has, and the composition may really crystallise or unmix.", "cell": "Number 2 of 6. One cell's values scatter about the glass's.", "atoms_in_the_cell": {"O": 68, "Te": 22, "Zr": 12}, "structure": {"method": "A learned potential's quench, last relaxed in r²SCAN+rVV10 by our DFT code.", "cubic_cell_side_angstrom": 11.585, "positions_angstrom": {"O": [[2.5, 1.24, 11.3], [4.72, 2.89, 10.64], [4.45, 9.93, 7.27], [4.27, 1.6, 1.62], [3.89, 10.61, 10.38], [2.54, 5.91, 7.24], [2.01, 11.17, 5.71], [4.22, 8.03, 1.27], [2.08, 3.55, 10.37], [8.06, 8.56, 6.86], [6.25, 9.38, 5.1], [4.27, 0.93, 6.25], [8.88, 6.8, 11.23], [7.54, 10.85, 2.68], [2.92, 3.64, 6.27], [0.78, 3.78, 8.24], [5.23, 8.11, 10.29], [8.36, 4.71, 9.6], [6.94, 11.42, 6.84], [10.22, 2.71, 9.07], [0.45, 1.5, 5.12], [4.17, 7.51, 5.12], [9.45, 5.67, 4.39], [2.1, 9.52, 3.54], [11.2, 8.02, 3.07], [1.36, 0.09, 1.97], [7.93, 11.2, 11.5], [0.66, 4.88, 5.25], [8.29, 3.34, 5.25], [11.07, 10.21, 4.59], [7.24, 8.32, 1.07], [9.94, 4.62, 1.62], [6.81, 6.67, 5.17], [10.34, 9.58, 9.72], [0.78, 3.07, 1.65], [10.54, 9.79, 0.94], [4.17, 11.35, 3.51], [9.82, 4.77, 7.11], [1.14, 10.61, 10.88], [3.95, 3.94, 3.38], [7.2, 2.57, 7.92], [10.27, 7.51, 6.04], [0.69, 5.66, 2.69], [9.2, 6.87, 8.44], [10.41, 2.93, 3.78], [3.53, 5.73, 9.7], [0.45, 9.49, 7.22], [7.11, 5.22, 7.26], [7.61, 5.75, 2.15], [9.63, 10.45, 7.18], [10.59, 0.31, 2.7], [1.37, 7.44, 5.56], [9.59, 0.87, 5.73], [2.57, 1.87, 4.0], [8.31, 2.21, 2.16], [2.43, 6.34, 0.53], [6.43, 10.41, 9.27], [0.33, 7.27, 8.38], [0.6, 1.04, 7.54], [4.95, 5.07, 1.13], [9.98, 1.15, 11.49], [7.51, 2.08, 10.55], [5.03, 3.87, 8.09], [2.69, 2.06, 8.35], [1.52, 8.89, 1.21], [6.2, 5.43, 10.52], [6.52, 3.84, 3.34], [8.15, 8.29, 3.39]], "Te": [[5.65, 7.83, 6.15], [4.41, 1.83, 3.48], [2.56, 7.5, 2.02], [1.73, 7.98, 7.36], [2.62, 11.08, 0.53], [8.11, 10.24, 5.9], [2.46, 5.3, 5.39], [10.36, 4.59, 8.88], [5.32, 5.22, 2.96], [5.58, 9.89, 10.85], [0.86, 2.07, 9.19], [3.34, 10.18, 4.77], [6.41, 3.61, 6.6], [8.74, 0.69, 10.16], [6.63, 9.23, 2.78], [7.71, 6.57, 9.75], [5.21, 11.5, 7.78], [11.52, 9.07, 11.1], [8.71, 7.2, 1.67], [10.12, 2.67, 5.68], [0.15, 4.79, 1.15], [3.28, 2.95, 0.25]], "Zr": [[8.58, 3.94, 3.09], [10.21, 8.57, 7.87], [6.45, 3.51, 9.72], [0.13, 9.93, 2.76], [8.62, 6.3, 6.16], [0.51, 1.66, 3.08], [3.01, 4.25, 8.52], [11.35, 11.24, 6.17], [4.44, 6.48, 11.24], [2.35, 1.62, 6.28], [8.91, 0.47, 1.61], [11.26, 6.65, 4.45]]}}, "density": {"method": "The volume that VASP's r²SCAN+rVV10 gave after the learned potential's quench.", "known_error": "It was 4% from the measured density (root mean square) in 45 oxide glasses and dense films.", "g_per_cm3": 5.33}, "thermal_conductivity": {"method": "Calculated by the harmonic theory of Allen and Feldman, in r²SCAN+rVV10 without spin, by our plane-wave PAW DFT code. That relaxed the cell's atoms again at its volume, to 0.003 eV/Å, and found its force constants by perturbation theory, at 500 eV and Γ. They were interpolated to 4×4×4 wavevectors, with the long-ranged forces of the Born charges. A mode's diffusivity sums its couplings to the others by the heat flux, and we gave that sum's delta function a Gaussian's standard deviation of 0.97 meV, which is four spacings of the lower half of the modes. The modes have Bose–Einstein statistics, and the structure is frozen at every temperature. Anharmonicity, the long free paths of sound waves, any electrons' heat and a film's interfaces are left out.", "known_error": "It usually reads low, and it failed its check on films. For about 55 bulk oxide glasses at room temperature, it gave a median 0.8 of the measured value, and 0.65 to 1.1 for eight in ten. About a quarter of those were measured as diffusivities, which we multiplied by our own heat capacities. For 19 oxide and nitride films the median was 0.8 too, but that range was 0.5 to 1.6, and it predicted the changes between one laboratory's films no better than assuming none. In–Zn and In–Ga–Zn oxides read 0.45 to 0.75, and no oxide of Hf or Zr could be checked. Other temperatures are nearly unchecked, and the cold values can be much lower still, as Si₃N₄'s was at 100 K.", "at_300_k_w_per_m_k": 0.577, "along_x_y_and_z_at_300_k_w_per_m_k": [0.57, 0.616, 0.545], "by_temperature_w_per_m_k": {"100 K": 0.31, "150 K": 0.411, "200 K": 0.485, "250 K": 0.538, "300 K": 0.577, "400 K": 0.626, "500 K": 0.654, "600 K": 0.671}}, "dielectric_response": {"method": "Perturbation theory in r²SCAN+rVV10 by our DFT code, on a shifted 2×2×2 mesh, with the ions' part from the harmonic modes at Γ. One soft mode can dominate that part in a cell.", "known_error": "These weren't themselves checked against measurements. In 356 oxide cells both constants were a median 2% above those of a method in VASP, whose static constant erred by about 25% against measured oxides. That one was 1.6 to 1.8 times too high for five of nine films with much La or Zr, and only 0.4 to 0.6 of the four highest measured constants, those of Nb₂O₅, SrTa₂O₆, LaLuO₃ and a bismuth borate.", "electronic_dielectric_constant": 4.39, "static_dielectric_constant": 17.8, "mean_born_charges_e": {"O": -2.27, "Te": 4.14, "Zr": 5.27}}, "run_times": ["r²SCAN+rVV10 relaxation, perturbation theory with a field and Allen–Feldman sums in our DFT code (102 atoms): 740 s on 16 vCPUs (AMD EPYC)."]}